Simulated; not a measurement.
{"what": "The least recoil energy that knocks Cl off a surface, as in sputtering and in the ion step of plasma atomic layer etching", "surface": "bare cubic TaN(100), then modified (added Cl: 4 in the cell, or 5.2 per nm²)", "kick": "It's given to the Cl atom, along the outward normal.", "series": "Other records change the material, its ending, the modifier, its coverage, the kicked atoms or the angle.", "method": "Born–Oppenheimer molecular dynamics in plane-wave PAW DFT, with r²SCAN in VASP, a cutoff of 400 eV and no dipole correction. It has a shifted 2×2 mesh, Gaussian smearing of 0.2 eV, whose free energy it follows, and the PAW files Cl, N and Ta_pv.", "search": "The kicked atoms are given one common velocity, and the rest start still, at 0 K. Velocity Verlet moves them on VASP's forces, with no thermostat and a time step that keeps each move under about 0.1 Å. As bonds stretch, the electrons are solved again from spin-polarised starts, and a lower state is taken. A trial near the threshold then goes back to about where that state became the lower. The energy that it still gains is added to the outward motion of the kicked atoms and their ligands. A trial ends once the leading atom has turned back, or has come clear, with whatever it carries, by 2.5 Å more than the covalent radii's sum and at least 4 Å, or by 0.8 Å less once it's over the whole slab and pulled by under 0.2 eV/Å. One that does neither in 1.6 ps or 700 steps, or that nears the slab's next image, counts as not leaving. One that is clear counts as leaving if it has energy to spare. That is its kinetic energy along the normal, less the binding that remains and the numerical drift of the total energy, of which a hot molecule, or one with atoms that weren't kicked, is charged only its rise's share. The binding comes from the slab and the fragment calculated apart, each neutral and as it stands. Kicks are tried until one that takes it off and one that doesn't lie within 6%. That assumes that a stronger kick never does less, which can fail where the atom runs into others or can take them with it. Where that seemed likely, a weaker kick was tried too.", "limits": "This is one site and one direction, and counts only the first flight. What leaves is taken to be neutral, and the electrons stay in their lowest state that was found. Their total spin is free to change, which a real flight may be too quick for, and would then cost more. There are no vibrations, which would spread the threshold, and no spin–orbit coupling, which would lower it for a heavy open-shell atom. It isn't the ion energy at which sputtering begins, since an ion passes on only part of its energy, and that has to be turned outwards.", "check_against_measurements": "Three thresholds in r²SCAN were checked against electron-beam damage. A threshold's largest part is the energy to free an atom, which was checked by 24 elements' cohesive energies, without zero-point or spin–orbit terms. In r²SCAN those are a mean of 0.36 eV (6%) off, and the differences between elements 0.51 eV (25%), of which 94% have the right sign. The three thresholds meet the marks that were set beforehand, and those differences miss theirs, of 20%. Neither check has a surface of this sort, so it's unchecked.", "slab": "Ta₃₂Cl₄N₃₂, over 77 Å². The slab was cut from the bulk crystal, with 4 atomic layers. The lowest 2 are held at the bulk's places. The modified layer is the lowest, in r²SCAN+rVV10 in our DFT code, of those that learned potentials proposed after 7,006 trial structures. A plasma leaves a layer that is less ordered, and often thicker. A search found a rearranged form of the unmodified surface that r²SCAN+rVV10 puts 0.93 eV a cell lower, which wasn't used. Its lattice is r²SCAN+rVV10's, from our DFT code. Its free atoms were relaxed in r²SCAN in VASP, to a largest force of 0.03 eV/Å.", "threshold_in_r²SCAN": {"eV": 4.33, "between_eV": [4.237, 4.47], "found": "where the spare energy vanishes, by interpolation", "the_Cl_leaves_just_above_it_as": "Cl", "ratio_to_the_frozen_removal_energy": 0.98}, "doubts": ["Some of these results are doubtful; see the notes after them."], "the_kicked_atoms": {"about": "In r²SCAN, before the kick. Bonds are judged by distance, up to 1.25 times the covalent radii's sum, but none is counted between a compound's cations, and only one for an H on a non-metal. Bader's charges scatter by about 0.1 e between like atoms.", "kicked_mass_Da": 35.5, "depth_of_the_Cl_under_the_highest_atom_Å": 0.0, "bonds_to_the_rest_Å": {"Cl–Ta": [2.36]}, "Bader_charges_e": {"the_kicked_Cl": -0.6, "mean_of_the_atoms_that_hold_it": {"Ta": 2.15}}, "the_slab's_moment_μB": 3.55}, "frozen_removal_energy": {"about": "The energy to take the kicked atoms far away with every atom frozen, theirs and the slab's, as single points on the r²SCAN structure. The slab and the free atoms are each neutral, and each the lowest that a few starting spins led to. The other methods start from r²SCAN's electronic states, and only rVV10 has long-range dispersion. Nothing relaxes, so it's more than a desorption energy.", "eV": {"r²SCAN": 4.43, "r²SCAN+rVV10": 4.6, "PBEsol": 4.47, "RPBE": 3.96}, "the_methods": "agree that it costs energy", "spread_eV": 0.64, "spread_%_of_r²SCAN's": 14.5, "moments_in_r²SCAN_μB": {"free Cl": 1, "the slab that is left": 0.08}}, "trials_in_r²SCAN": [{"kick_eV": 4.237, "outcome": "Cl comes clear, but would fall back", "after_fs": 100, "steps_calculated": 39, "highest_rise_Å": 2.74, "kinetic_energy_along_the_normal_eV": 0.54, "binding_that_remains_eV": 0.66, "spare_eV": -0.1, "drift_of_the_total_energy_%_of_the_kick": -0.4}, {"kick_eV": 4.47, "outcome": "Cl leaves", "after_fs": 96, "steps_calculated": 38, "highest_rise_Å": 2.84, "kinetic_energy_along_the_normal_eV": 0.72, "binding_that_remains_eV": 0.61, "spare_eV": 0.16, "drift_of_the_total_energy_%_of_the_kick": -1.1}, {"kick_eV": 6.509, "outcome": "Cl leaves", "after_fs": 64, "steps_calculated": 33, "highest_rise_Å": 2.94, "kinetic_energy_along_the_normal_eV": 2.74, "binding_that_remains_eV": 0.63, "spare_eV": 2.15, "drift_of_the_total_energy_%_of_the_kick": -0.6}], "the_slowest_flight_that_left": {"about": "In r²SCAN, after the kick of 4.47 eV. The rise, the kinetic energy and the pull are along the normal, for the centre of mass of the kicked atoms with any ligands that hung on them, less any that have broken away. Their moment is that within the PAW spheres, which hold only part of it.", "columns": ["fs", "rise_Å", "kinetic_energy_eV", "the_cell's_potential_energy_eV", "pull_back_eV_per_Å", "moment_μB"], "rows": [[10.61, 0.5, 3.62, 0.84, 2.46, 0.0], [23.85, 1.03, 2.38, 2.04, 2.07, 0.01], [40.07, 1.55, 1.51, 2.86, 1.28, 0.12], [59.72, 2.06, 1.02, 3.35, 0.68, 0.26], [82.17, 2.55, 0.79, 3.49, 0.31, 0.36]], "hardest_pull_eV_per_Å": 2.48, "at_a_rise_of_Å": 0.59, "as_Cl_comes_clear": {"angle_from_the_normal_deg": 4, "kinetic_energy_of_its_sideways_motion_eV": 0.0, "kinetic_energy_of_the_slab_eV": 0.17, "largest_move_of_an_atom_of_the_slab_Å": 0.11}}, "least_energy_of_a_particle_that_could_give_the_kick": {"about": "By the kinematics of one elastic head-on collision, from the r²SCAN threshold. They hold only for one direct hit from behind the atom, as by an electron that has crossed a thin foil, and aren't thresholds for a plasma's ions.", "an_ion_eV": {"He": 11.9, "Ne": 4.68, "Ar": 4.34, "Kr": 5.18, "Xe": 6.47}, "an_electron_keV": 65.7}, "tests_of_the_method": {"The frozen removal energy in r²SCAN on a shifted 4×4 mesh": {"eV": 4.4, "difference_eV": -0.03, "difference_%": -0.7}}, "structure": {"about": "In Å, with atoms counted from 0.", "cell": [[8.774, 0.0, 0.0], [0.0, 8.774, 0.0], [0.0, 0.0, 23.0]], "symbols": ["Ta", "Ta", "Ta", "Ta", "Ta", "Ta", "Ta", "Ta", "N", "N", "N", "N", "N", "N", "N", "N", "Ta", "Ta", "Ta", "Ta", "Ta", "Ta", "Ta", "Ta", "N", "N", "N", "N", "N", "N", "N", "N", "Ta", "Ta", "Ta", "Ta", "Ta", "Ta", "Ta", "Ta", "N", "N", "N", "N", "N", "N", "N", "N", "Ta", "Ta", "Ta", "Ta", "Ta", "Ta", "Ta", "Ta", "N", "N", "N", "N", "N", "N", "N", "N", "Cl", "Cl", "Cl", "Cl"], "positions": [[2.194, 4.387, 2.0], [4.387, 6.581, 2.0], [2.194, 0.0, 2.0], [4.387, 2.194, 2.0], [6.581, 4.387, 2.0], [0.0, 6.581, 2.0], [6.581, 0.0, 2.0], [0.0, 2.194, 2.0], [4.387, 4.387, 2.0], [6.581, 6.581, 2.0], [4.387, 0.0, 2.0], [6.581, 2.194, 2.0], [0.0, 4.387, 2.0], [2.194, 6.581, 2.0], [0.0, 0.0, 2.0], [2.194, 2.194, 2.0], [4.387, 4.387, 4.194], [6.581, 6.581, 4.194], [4.387, 0.0, 4.194], [6.581, 2.194, 4.194], [0.0, 4.387, 4.194], [2.194, 6.581, 4.194], [0.0, 0.0, 4.194], [2.194, 2.194, 4.194], [6.581, 4.387, 4.194], [0.0, 6.581, 4.194], [6.581, 0.0, 4.194], [0.0, 2.194, 4.194], [2.194, 4.387, 4.194], [4.387, 6.581, 4.194], [2.194, 0.0, 4.194], [4.387, 2.194, 4.194], [6.478, 4.552, 6.389], [0.165, 6.477, 6.39], [6.52, 0.148, 6.521], [0.149, 2.132, 6.522], [2.133, 4.536, 6.521], [4.536, 6.519, 6.522], [2.091, 0.165, 6.389], [4.552, 2.09, 6.39], [-0.098, 4.311, 6.449], [2.359, 6.76, 6.407], [-0.075, -0.099, 6.45], [2.373, 2.359, 6.407], [4.312, 4.289, 6.45], [6.76, 6.746, 6.407], [4.289, -0.076, 6.449], [6.746, 2.373, 6.407], [0.119, 4.327, 8.667], [2.205, 6.527, 8.461], [-0.059, 0.119, 8.667], [2.14, 2.204, 8.462], [4.329, 4.506, 8.667], [6.527, 6.591, 8.462], [4.506, -0.06, 8.667], [6.592, 2.14, 8.461], [2.236, 4.36, 8.799], [4.36, 6.623, 8.801], [2.211, 0.017, 8.525], [4.405, 2.21, 8.524], [6.598, 4.404, 8.525], [0.017, 6.597, 8.524], [6.624, -0.028, 8.799], [-0.027, 2.235, 8.801], [-0.085, 4.542, 11.011], [4.543, 4.299, 11.011], [4.302, 0.154, 11.011], [0.156, -0.089, 11.011]], "held_atoms": [0, 1, 2, 3, 4, 5, 6, 7, 8, 9, 10, 11, 12, 13, 14, 15, 16, 17, 18, 19, 20, 21, 22, 23, 24, 25, 26, 27, 28, 29, 30, 31], "kicked_atoms": [64], "direction_of_the_kick": [0, 0, 1], "moves_of_over_0.2_Å_by_the_end_of_the_trial_at_4.47_eV": {"Cl 64": [0.08, -0.07, 2.84]}}, "notes_on_the_results": {"doubts": ["At 4.237 eV much binding remained where the trajectory stopped, 0.66 eV (16% of the kick). That usually means that the fragment still shares charge with the slab, which r²SCAN exaggerates. Any further loss to the slab is neglected.", "r²SCAN gives this metal's slab magnetic moments, which the real one probably lacks."]}, "run_times": ["r²SCAN relaxation in VASP (68 atoms): 1,113 s on 32 vCPUs (Intel Xeon).", "single point in VASP (r²SCAN), 7 runs (67 to 68 atoms): 322 to 3,046 s each on 32 vCPUs (AMD EPYC, Intel Xeon).", "single points of a free atom or molecule in VASP, in several spin states (r²SCAN) (1 atoms): 31 s on 16 vCPUs (AMD EPYC).", "a leg of a r²SCAN trajectory in VASP, 6 runs (68 atoms): 4,225 to 6,181 s each on 32 vCPUs (AMD EPYC, Intel Xeon).", "single points in VASP (r²SCAN, r²SCAN+rVV10, PBEsol, RPBE), 2 runs (67 to 68 atoms): 1,085 to 1,096 s each on 32 vCPUs (AMD EPYC).", "single points of a free atom or molecule in VASP, in several spin states (r²SCAN, r²SCAN+rVV10, PBEsol, RPBE) (1 atoms): 41 s on 16 vCPUs (AMD EPYC).", "r²SCAN single point in VASP, with Bader's charges by critic2 (68 atoms): 385 s on 32 vCPUs (Intel Xeon)."]}